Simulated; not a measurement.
{"formula": "TlMnPaSe4", "space_group": "P2_1/m", "property": "magnetic ground state among collinear orders", "method": {"name": "r²SCAN+rVV10", "program": "dft", "known_error": "On insulators without a U in our tests, it told rightly whether a magnet has a net moment or is an antiferromagnet in 124 of 135, missed measured ordered moments by 0.4 μB on average, and gave an order to 9 of 22 that really have none. Its competing phases and elements may have used any of our builds. Put on one zero, their energies agreed within 0.13 meV per atom in nine of ten, but about one magnetic run in fifty ended in another state."}, "notes": ["The moments are spins alone, and a site's is that within a sphere whose radius is about 0.4 of its atom's shortest bond.", "The values with spin–orbit coupling rest on a further run, with no atom moved and the spins started along c. All the others leave it out.", "Few compounds of Pa have been made, so a missing competing phase is likelier than usual.", "Without a U, the gap in r²SCAN+rVV10 of a compound with moments on an open d shell can be several times too narrow.", "With spin–orbit coupling a gap in r²SCAN+rVV10 is usually too narrow, so it needn't be nearer the real one than the gap without."], "caution": "Some of these results are doubtful; see the notes after them.", "values": {"magnetic_order": "antiferromagnetic", "kind_of_order_is_decided_in_this_method": true, "net_moment_μB_per_formula_unit": 0.0, "site_moments_μB": {"Mn": [3.98, -3.98], "Pa": [0.17, -0.17]}, "with_spin_orbit": {"sizes_of_spin_moments_μB": {"Mn": 3.98, "Pa": 0.14}}, "without_it_on_the_same_k_points": {"sizes_of_spin_moments_μB": {"Mn": 3.98, "Pa": 0.17}}, "list_of_orders": [{"order": "the ground state's order (spins opposed in all of the Mn–Pa pairs at 3.97 Å, all of the Mn–Mn pairs at 5.25 Å, none at 6.35 Å and none of the Pa–Pa pairs at 6.69 Å)", "energy_meV_per_magnetic_atom": -3.3}, {"order": "spins opposed in half of the Mn–Pa pairs at 3.97 Å, half of the Mn–Mn pairs at 5.25 Å, half at 6.35 Å and all of the Pa–Pa pairs at 6.69 Å", "energy_meV_per_magnetic_atom": -2.7}, {"order": "spins opposed in all of the Mn–Mn pairs at 5.25 Å and none at 6.35 Å (no moment on Pa)", "energy_meV_per_magnetic_atom": -2.6}, {"order": "parallel spins (0.4 μB on Pa)", "energy_meV_per_magnetic_atom": 0}]}, "structure": {"cell": {"a": 6.734, "b": 6.675, "c": 8.983, "beta": 110.42}, "sites": [["Tl", "2e", 0.253, 0.25, 0.4461], ["Mn", "2e", 0.7247, 0.25, 0.8167], ["Pa", "2e", 0.2677, 0.25, 0.9431], ["Se", "2e", 0.9404, 0.25, 0.6489], ["Se", "2e", 0.9657, 0.25, 0.0927], ["Se", "4f", 0.4635, 0.5162, 0.7914]], "relaxed_in": "r²SCAN+rVV10", "starting_structure": "a calculated one from the Alexandria database"}, "ground_state": {"method": "r²SCAN+rVV10", "program": "dft", "energy_above_hull_meV_per_atom": 60}, "notes_on_the_results": {"notes": ["By their coarse meshes of k-points, the list's energies can be several meV off.", "Spins are parallel out to 3.63 Å, and opposed in all of the Mn–Pa pairs at 3.96 Å and in all of the Pa–Pa pairs at 4.44 Å.", "This is the lowest state found from 18 collinear starts. The list's distances and energies, per Mn or Pa atom, are from rougher runs with fewer k-points, on the structure relaxed from parallel spins. With the two compared states relaxed and with the full k-points, this state lies 3.6 meV per Mn or Pa atom below parallel spins. The list leaves out further states, from −2.1 up.", "The ground state's band edges weren't searched for again with spin–orbit coupling, so its gap with that may be too wide."]}}